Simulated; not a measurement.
{"formula": "Ca3CuIn3Ge2", "space_group": "P-62m", "property": "electric field gradients and quadrupole couplings", "method": {"name": "r²SCAN", "program": "dft", "known_error": "In our tests on 74 crystals, 83 quadrupole couplings of various elements lay typically 10% from the measured ones, and within 25% four times in five, though small ones can be far off."}, "notes": ["The gradients are for atoms at rest. Vzz is the tensor's principal value of largest size. A coupling is the size of eQVzz/h, for the isotope's tabulated quadrupole moment Q (Stone, IAEA, INDC(NDS)-0833, 2021).", "Spin–orbit coupling is left out, which can move the gradients at and beside In. In our tests it moved some heavy elements' by next to nothing, and Bi's in Bi₂Se₃ by over half."], "caution": "Some of these results are doubtful; see the notes after them.", "values": {"sites": {"Ca": {"Vzz_1e21_V_per_m2": -0.92, "asymmetry": 0.63, "isotope": "43Ca", "quadrupole_coupling_size_MHz": 0.91, "highest_NQR_line_MHz": 0.187}, "Cu": {"Vzz_1e21_V_per_m2": 0.75, "asymmetry": 0.0, "Vzz_axis": "along c", "isotope": "63Cu", "quadrupole_coupling_size_MHz": 3.99, "highest_NQR_line_MHz": 1.99}, "In": {"Vzz_1e21_V_per_m2": -8.06, "asymmetry": 0.11, "isotope": "115In", "quadrupole_coupling_size_MHz": 151, "highest_NQR_line_MHz": 25.1}, "Ge": {"Vzz_1e21_V_per_m2": -14.5, "asymmetry": 0.0, "isotope": "73Ge", "quadrupole_coupling_size_MHz": 68.5, "highest_NQR_line_MHz": 11.4}}}, "structure": {"cell": {"a": 7.347, "c": 4.406}, "sites": [["Ca", "3f", 0.416, 0, 0], ["Cu", "1a", 0, 0, 0], ["In", "3g", 0.7578, 0, 0.5], ["Ge", "2d", "1/3", "2/3", 0.5]], "relaxed_in": "r²SCAN", "starting_structure": "a calculated one from the Alexandria database"}, "ground_state": {"method": "r²SCAN", "program": "dft", "energy_above_hull_meV_per_atom": 20, "magnetic_order": "none"}, "notes_on_the_results": {"notes": ["At Cu, a coarser mesh of k-points changes the gradient by 7%.", "By Löwdin's projections, Cu's d orbitals hold 9.72 electrons, and dxy + dx²−y² − (dxz + dyz)/2 − dz² is +0.04, with z along the axis of Vzz. These counts move charge from anions to cations, so they compare only between sites with like neighbours, and to about 0.03 electron. A positive imbalance makes Vzz more positive, but uneven p orbitals, which aren't counted, often outweigh it.", "At Ca, In and Ge, a coarser mesh of k-points may change the gradient by up to a quarter, or by 0.04 × 10²¹ V/m² where it is small."]}, "run_times": {"this_property": ["r²SCAN single point with electric field gradients (9 atoms, 2,299 k-points): 18 s on 16 vCPUs (AMD EPYC).", "r²SCAN single point with electric field gradients (9 atoms, 1,215 k-points): 48 s on 4 vCPUs (AMD EPYC).", "r²SCAN single point (9 atoms, 539 k-points): 32 s on 4 vCPUs (AMD EPYC).", "Together these used 10 vCPU-minutes."]}}